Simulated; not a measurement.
{"conductor": "RuSi (CsCl type)", "space_group": "Pm-3m (221)", "shape": "a free-standing wire along [100]", "atoms_in_the_bare_cut's_repeat": "Ru3Si3", "nominal_diameter_nm_at_r²SCAN's_lattice": 0.57, "series": ["The wires of RuSi (CsCl type) along [100]"], "about": "The ballistic conductance counts the channels that are open along the current, with the atoms at rest. It's the most that this perfect periodic structure could pass, with ideal contacts, and isn't a resistivity: a real line conducts far less once it's longer than a mean free path, and roughness can scatter its surface's states most.", "method": "Plane-wave PAW DFT in VASP, in r²SCAN, PBEsol, RPBE and PBEsol+SOC, at 450 eV, with the datasets Si and Ru_pv, about 11 Å of vacuum and no dipole correction. The structure is r²SCAN's, and in PBEsol and RPBE it's scaled evenly to that method's own bulk volume, without being relaxed again. PBEsol+SOC adds spin–orbit coupling to PBEsol's converged potential, without further self-consistency. The self-consistent run, which gives the work function, has a Gaussian smearing of 0.06 eV, and k-points that span 60 Å or more. In its fixed potential we took the bands and their slopes at 103 k-points in r²SCAN, on a mesh that is 10 times as fine near the Fermi level. Our own script then continued each level linearly across its cell of that mesh, found the chemical potential at 300 K, and averaged the number of open channels over the electrons' energies. The bulk's values are calculated likewise, along the same direction. The nominal diameter and cross-section are those of a cylinder that holds the conductor's atoms at the bulk's mean volume for an atom. The excess energy is at 0 K, over as much of the bulk crystal as its atoms make. 1 fΩ m² is 10⁻¹⁵ Ω m², and one quantum is 77.5 µS.", "structure_found_by": "Of the round cuts of about this diameter through the crystal, we took the one that breaks the fewest bonds for its girth and keeps near the formula, by a count of bonds and not by DFT. It keeps r²SCAN's bulk lattice along its axis, in the shortest repeat. PBEsol relaxed all its atoms, both as cut and from a shaken start with no symmetry. The shaken one ended no lower, to within 4 meV, so r²SCAN then relaxed the other. Longer repeats and other packings weren't searched, so it needn't be the lowest form, and a real wire might reconstruct or break up. r²SCAN's relaxation has 0.1 eV of smearing, and k-points that span 80 Å or more. With those it also tried a start with parallel moments and one with mixed signs. No moment of 0.1 μB stayed that lowers the cell by 3 meV, so the final runs start with no spin. r²SCAN was also searched again with its final run's settings, from parallel and mixed moments, and the lowest settled state is taken if it's over 3 meV lower, in that method alone and with no further relaxation.", "tests": "Our sums gave free electrons' exact conductance within 1% in one, two and three dimensions, but they can miscount at a node or a small gap, usually upwards, unless the mesh there is very fine. Several metals' bulk conductances are within about 1% of those that a second code, our DFT code, gave by another method, and CoSi's and CuAl2's within 3%. A finer mesh moved most tested bulks' by at most about 1%. In six wires, of Cu, Ru, Mo, NiAl, CoSi and NbAs, a cutoff of 600 eV, 5 Å more vacuum or denser k-points in the self-consistent run moved r²SCAN's conductance by at most 1.3%, its excess energy by 0.2% and its work function by 0.09 eV (2%). Two other settings matter more. ", "lab_check": "The conductance hasn't been checked against measurements. The work functions missed our check, on 24 clean faces of ten elements, in films of 1.5 nm or more, against Derry, Kern and Worth's recommended values (as arXiv:1902.07811 quotes them). On average r²SCAN's were 0.28 eV (5.9%) off, PBEsol's 0.20 eV (4.2%) and RPBE's 0.41 eV (8.7%), mostly too low, where our mark was 5%. Their changes between faces were 38 to 43% off, against a mark of 35%, though about 89% had the right sign.", "results": {"r²SCAN": {"ballistic_conductance_along": {"[100]": {"in_quanta_of_2e2_over_h": 2.49, "per_area_of_the_cross_section_per_fOhm_m2": 0.758, "the_bulk's_per_fOhm_m2": 0.433, "over_the_bulk's": 1.75, "quanta_with_the_chemical_potential_shifted_by_eV": {"-0.2": 2.22, "-0.1": 2.04, "+0.1": 2.98, "+0.2": 3.03}, "conductivity_over_the_bulk's_if_all_states_had_one_lifetime": 0.847}}, "density_of_states_at_the_chemical_potential_per_eV_and_atom_of_the_conductor": 0.39, "the_bulk's_density_of_states": 0.118, "work_function_eV": 4.12, "excess_energy_eV_per_atom": 1.338, "excess_energy_per_nominal_surface_J_m2": 2.46}, "PBEsol": {"lengths_scaled_by": 0.9982, "ballistic_conductance_along": {"[100]": {"in_quanta_of_2e2_over_h": 2.45, "per_area_of_the_cross_section_per_fOhm_m2": 0.746, "the_bulk's_per_fOhm_m2": 0.455, "over_the_bulk's": 1.64, "quanta_with_the_chemical_potential_shifted_by_eV": {"-0.2": 1.35, "-0.1": 1.49, "+0.1": 3.13, "+0.2": 4.42}, "conductivity_over_the_bulk's_if_all_states_had_one_lifetime": 0.683}}, "density_of_states_at_the_chemical_potential_per_eV_and_atom_of_the_conductor": 0.539, "the_bulk's_density_of_states": 0.129, "work_function_eV": 4.2, "excess_energy_eV_per_atom": 1.464, "excess_energy_per_nominal_surface_J_m2": 2.71}, "RPBE": {"lengths_scaled_by": 1.011, "ballistic_conductance_along": {"[100]": {"in_quanta_of_2e2_over_h": 2.4, "per_area_of_the_cross_section_per_fOhm_m2": 0.712, "the_bulk's_per_fOhm_m2": 0.444, "over_the_bulk's": 1.6, "quanta_with_the_chemical_potential_shifted_by_eV": {"-0.2": 1.52, "-0.1": 1.77, "+0.1": 3.08, "+0.2": 4.28}, "conductivity_over_the_bulk's_if_all_states_had_one_lifetime": 0.707}}, "density_of_states_at_the_chemical_potential_per_eV_and_atom_of_the_conductor": 0.47, "the_bulk's_density_of_states": 0.135, "work_function_eV": 4.03, "excess_energy_eV_per_atom": 1.153, "excess_energy_per_nominal_surface_J_m2": 2.08}, "PBEsol+SOC": {"lengths_scaled_by": 0.9982, "ballistic_conductance_along": {"[100]": {"in_quanta_of_2e2_over_h": 2.54, "per_area_of_the_cross_section_per_fOhm_m2": 0.775, "the_bulk's_per_fOhm_m2": 0.439, "over_the_bulk's": 1.76, "quanta_with_the_chemical_potential_shifted_by_eV": {"-0.2": 1.29, "-0.1": 1.64, "+0.1": 3.13, "+0.2": 4.31}, "conductivity_over_the_bulk's_if_all_states_had_one_lifetime": 0.743}}, "density_of_states_at_the_chemical_potential_per_eV_and_atom_of_the_conductor": 0.587, "the_bulk's_density_of_states": 0.129}}, "agreement_on_the_conductance_per_area": {"[100]": {"range_across_methods_as_percent_of_their_mean": 8, "it_is": "above the bulk's in every method"}}, "inside_the_wire": {"about": "In r²SCAN. The shares of the conductance along [100] weigh each state by its projections on the atoms' spheres, which favour d orbitals.", "a_bond_joins_atoms_of_the_ideal_cut_within_A": 3.03, "percent_of_the_bulk's_bonds_lost": 43, "mean_change_in_a_bond's_length_percent": -3.9, "widest_distance_across_between_nuclei_A": 4.2, "percent_of_atoms_that_lost_a_bond": 100, "percent_of_the_conductance_on_those": 100}, "structure_in_r²SCAN": {"repeat_A": [[2.9158, 0.0, 0.0]], "currents'_directions": {"[100]": [1.0, 0.0, 0.0]}, "atoms_A": [["Ru", 0.0, 3.108, 5.963], ["Si", 1.458, 4.587, 7.442], ["Si", 1.458, 1.933, 7.475], ["Ru", 0.0, 3.243, 8.765], ["Si", 1.458, 4.619, 4.787], ["Ru", 0.0, 5.91, 6.098]]}, "run_times": ["r²SCAN relaxation of a bulk crystal, in VASP, 2 runs (2 atoms): 12 to 34 s each on 16 vCPUs (AMD EPYC).", "r²SCAN bands of a bulk crystal, in VASP (2 atoms): 191 s on 16 vCPUs (AMD EPYC).", "PBEsol relaxation of a bulk crystal, in VASP, 2 runs (2 atoms): 7 to 14 s each on 16 vCPUs (Intel Xeon).", "PBEsol bands of a bulk crystal, in VASP (2 atoms): 105 s on 16 vCPUs (Intel Xeon).", "RPBE relaxation of a bulk crystal, in VASP, 2 runs (2 atoms): 9 to 11 s each on 16 vCPUs (AMD EPYC).", "RPBE bands of a bulk crystal, in VASP (2 atoms): 84 s on 16 vCPUs (Intel Xeon).", "PBEsol bands with spin–orbit coupling of a bulk crystal, in VASP (2 atoms): 659 s on 16 vCPUs (AMD EPYC).", "PBEsol relaxation of a wire, in VASP, 2 runs (6 atoms): 40 to 78 s each on 16 vCPUs (Intel Xeon).", "r²SCAN relaxation of a wire, in VASP (6 atoms): 199 s on 16 vCPUs (AMD EPYC).", "r²SCAN single point of a wire, in VASP, 4 runs (6 atoms): 157 to 249 s each on 16 vCPUs (AMD EPYC, Intel Xeon).", "r²SCAN bands of a wire, in VASP (6 atoms): 271 s on 16 vCPUs (AMD EPYC).", "r²SCAN single point of a bulk crystal, in VASP (2 atoms): 83 s on 16 vCPUs (AMD EPYC).", "PBEsol bands of a wire, in VASP (6 atoms): 135 s on 16 vCPUs (Intel Xeon).", "PBEsol single point of a bulk crystal, in VASP (2 atoms): 15 s on 16 vCPUs (AMD EPYC).", "RPBE bands of a wire, in VASP (6 atoms): 198 s on 16 vCPUs (Intel Xeon).", "RPBE single point of a bulk crystal, in VASP (2 atoms): 18 s on 16 vCPUs (AMD EPYC).", "PBEsol bands with spin–orbit coupling of a wire, in VASP (6 atoms): 961 s on 16 vCPUs (Intel Xeon)."]}